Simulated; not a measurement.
{"material": "amorphous La₀.₉Sc₀.₁O₁.₀₉N₀.₂₇ on 4H-SiC", "family": "amorphous insulators on GaN and silicon carbide", "design": {"channel": "4H-SiC", "host": "La", "guest": "Sc", "share": 0.1, "nitrogen": 0.2}, "what": "one periodic stack of partly crystallised La₀.₉Sc₀.₁O₁.₀₉N₀.₂₇ and 4H-SiC(0001), with two interfaces", "formula": "La35Sc4C120H24N13O51Si120", "method": "Quenched from the melt with the learned potential PET-MAD, and partly relaxed in r²SCAN with the channel's inner planes held. The barriers use this stack's line-up, HSE06 edges for the channel, and dielectric-dependent PBE0 edges for the vibrating glass. The channel is two mirrored halves, whose backs are capped with hydrogen and face each other across a gap.", "check_against_measurements": {"summary": "Barriers for holes were compared with 18 photoemission values from three groups, mostly of simple oxides on GaN. A change of insulator within one group's values was 0.63 eV off, against 1.03 eV for predicting no change, but among the metal oxides alone it was hardly better than predicting no change. Barriers for electrons failed the same check (1.6 eV off, no better than no change), and oxynitrides, the interface's own dipole and the other properties are unchecked.", "properties": {"barrier for holes": {"bar": "missed, with an error in a change of 0.63 eV, where 0.5 was allowed and predicting no change gives 1.03", "least_change_taken_as_resolved": "0.65 eV"}}, "failed": {"barrier for electrons": "an error in a change of 1.63 eV, against a bar of 0.50 and 1.60 for predicting no change"}}, "known_limit": "Against 12 measured cases on GaN and SiC, ten of this method's conduction edges were within about 0.8 eV, as often high as low. MgO's was about 3 eV too low, and that of an oxide of Al and Ti 1.5 eV too high. So a change in the barrier for electrons between insulators was no better than predicting none.", "caveats": ["By our own rule, a cell is partly crystallised if its cations' strongest Bragg peak is over half a perfect crystal's. Glassy ones have 0.15 to 0.4 of it, and some lie between.", "The hybrid's gaps of these glasses can miss those of real films by about 2 eV either way. Silica's is 9.9 eV against a measured 8.9 (Afanas'ev and Stesmans, 2000), and MgO's barriers on GaN are 2.3 eV for holes and 0.1 for electrons, against a measured 1.2 and 2.8 (Supardan and colleagues, 2019)."], "quench_ps": 13.8, "partly_crystallised": true, "strongest_bragg_peak_of_the_cations": 0.607, "barriers_ev": {"electrons": 0.444, "holes": -0.101}, "r2scan_gap_at_one_k_point_ev": 0.624, "largest_force_left_ev_angstrom": 0.314, "structure_from_learned_potential": {"lattice_angstrom": [[9.228, 5.328, 0.0], [-9.228, 5.328, 0.0], [0.0, 0.0, 48.272]], "sites_fractional": [["Si", 0.0025, 0.5027, 0.563], ["Si", 0.1549, 0.828, 0.5681], ["Si", 0.9945, 0.0019, 0.5717], ["Si", 0.1683, 0.337, 0.5697], ["Si", 0.3317, 0.6704, 0.5684], ["Si", 0.3288, 0.166, 0.5681], ["Si", 0.5027, 0.4972, 0.5688], ["Si", 0.6623, 0.8311, 0.5706], ["Si", 0.5024, 0.0066, 0.5706], ["Si", 0.6735, 0.3373, 0.5683], ["Si", 0.8318, 0.6681, 0.5623], ["Si", 0.8345, 0.1722, 0.5673], ["C", 0.1672, 0.6697, 0.5535], ["C", 0.3285, 0.9973, 0.5561], ["C", 0.1626, 0.168, 0.5558], ["C", 0.3355, 0.5022, 0.556], ["C", 0.4989, 0.8363, 0.5558], ["C", 0.5014, 0.3316, 0.5551], ["C", 0.6629, 0.6656, 0.5543], ["C", 0.8301, 0.0005, 0.5559], ["C", 0.6675, 0.1701, 0.5545], ["C", 0.8354, 0.5023, 0.5532], ["C", 0.9971, 0.8383, 0.5541], ["C", 0.0035, 0.3356, 0.5539], ["Si", 0.1674, 0.6676, 0.5149], ["Si", 0.3326, 0.9994, 0.5165], ["Si", 0.1652, 0.1666, 0.5165], ["Si", 0.334, 0.5001, 0.5164], ["Si", 0.5003, 0.8344, 0.5166], ["Si", 0.5, 0.3326, 0.516], ["Si", 0.6657, 0.6668, 0.5154], ["Si", 0.8326, 0.9997, 0.5167], ["Si", 0.6659, 0.1664, 0.5159], ["Si", 0.8334, 0.5, 0.5144], ["Si", 0.9998, 0.8352, 0.5153], ["Si", 0.001, 0.3334, 0.5151], ["C", 0.1667, 0.5, 0.5026], ["C", 0.3333, 0.8333, 0.5026], ["C", 0.1667, 1.0, 0.5026], ["C", 0.3333, 0.3333, 0.5026], ["C", 0.5, 0.6667, 0.5026], ["C", 0.5, 0.1667, 0.5026], ["C", 0.6667, 0.5, 0.5026], ["C", 0.8333, 0.8333, 0.5026], ["C", 0.6667, 1.0, 0.5026], ["C", 0.8333, 0.3333, 0.5026], ["C", 0.0, 0.6667, 0.5026], ["C", 0.0, 0.1667, 0.5026], ["Si", 0.1667, 0.5, 0.4634], ["Si", 0.3333, 0.8333, 0.4634], ["Si", 0.1667, 1.0, 0.4634], ["Si", 0.3333, 0.3333, 0.4634], ["Si", 0.5, 0.6667, 0.4634], ["Si", 0.5, 0.1667, 0.4634], ["Si", 0.6667, 0.5, 0.4634], ["Si", 0.8333, 0.8333, 0.4634], ["Si", 0.6667, 1.0, 0.4634], ["Si", 0.8333, 0.3333, 0.4634], ["Si", 0.0, 0.6667, 0.4634], ["Si", 0.0, 0.1667, 0.4634], ["C", 0.1667, 0.6667, 0.4503], ["C", 0.3333, 0.0, 0.4503], ["C", 0.1667, 0.1667, 0.4503], ["C", 0.3333, 0.5, 0.4503], ["C", 0.5, 0.8333, 0.4503], ["C", 0.5, 0.3333, 0.4503], ["C", 0.6667, 0.6667, 0.4503], ["C", 0.8333, 0.0, 0.4503], ["C", 0.6667, 0.1667, 0.4503], ["C", 0.8333, 0.5, 0.4503], ["C", 0.0, 0.8333, 0.4503], ["C", 0.0, 0.3333, 0.4503], ["Si", 0.1667, 0.6667, 0.4112], ["Si", 0.3333, 0.0, 0.4112], ["Si", 0.1667, 0.1667, 0.4112], ["Si", 0.3333, 0.5, 0.4112], ["Si", 0.5, 0.8333, 0.4112], ["Si", 0.5, 0.3333, 0.4112], ["Si", 0.6667, 0.6667, 0.4112], ["Si", 0.8333, 0.0, 0.4112], ["Si", 0.6667, 0.1667, 0.4112], ["Si", 0.8333, 0.5, 0.4112], ["Si", 0.0, 0.8333, 0.4112], ["Si", 0.0, 0.3333, 0.4112], ["C", 1.0, 0.5, 0.3983], ["C", 0.1667, 0.8333, 0.3983], ["C", 0.0, 0.0, 0.3983], ["C", 0.1667, 0.3333, 0.3983], ["C", 0.3333, 0.6667, 0.3983], ["C", 0.3333, 0.1667, 0.3983], ["C", 0.5, 0.5, 0.3983], ["C", 0.6667, 0.8333, 0.3983], ["C", 0.5, 1.0, 0.3983], ["C", 0.6667, 0.3333, 0.3983], ["C", 0.8333, 0.6667, 0.3983], ["C", 0.8333, 0.1667, 0.3983], ["Si", 1.0, 0.5, 0.3591], ["Si", 0.1667, 0.8333, 0.3591], ["Si", 0.0, 0.0, 0.3591], ["Si", 0.1667, 0.3333, 0.3591], ["Si", 0.3333, 0.6667, 0.3591], ["Si", 0.3333, 0.1667, 0.3591], ["Si", 0.5, 0.5, 0.3591], ["Si", 0.6667, 0.8333, 0.3591], ["Si", 0.5, 1.0, 0.3591], ["Si", 0.6667, 0.3333, 0.3591], ["Si", 0.8333, 0.6667, 0.3591], ["Si", 0.8333, 0.1667, 0.3591], ["C", 0.1667, 0.6667, 0.346], ["C", 0.3333, 0.0, 0.346], ["C", 0.1667, 0.1667, 0.346], ["C", 0.3333, 0.5, 0.346], ["C", 0.5, 0.8333, 0.346], ["C", 0.5, 0.3333, 0.346], ["C", 0.6667, 0.6667, 0.346], ["C", 0.8333, 0.0, 0.346], ["C", 0.6667, 0.1667, 0.346], ["C", 0.8333, 0.5, 0.346], ["C", 0.0, 0.8333, 0.346], ["C", 0.0, 0.3333, 0.346], ["H", 0.1667, 0.6667, 0.3238], ["H", 0.3333, 0.0, 0.3238], ["H", 0.1667, 0.1667, 0.3238], ["H", 0.3333, 0.5, 0.3238], ["H", 0.5, 0.8333, 0.3238], ["H", 0.5, 0.3333, 0.3238], ["H", 0.6667, 0.6667, 0.3238], ["H", 0.8333, 0.0, 0.3238], ["H", 0.6667, 0.1667, 0.3238], ["H", 0.8333, 0.5, 0.3238], ["H", 0.0, 0.8333, 0.3238], ["H", 0.0, 0.3333, 0.3238], ["Si", 0.9998, 0.5009, 0.9968], ["Si", 0.1692, 0.835, 0.9988], ["Si", 0.9984, 0.0029, 0.9996], ["Si", 0.166, 0.3343, 0.9993], ["Si", 0.3379, 0.6662, 0.9995], ["Si", 0.3304, 0.1667, 1.0], ["Si", 0.5062, 0.5021, 1.0], ["Si", 0.6695, 0.8336, 0.0054], ["Si", 0.5011, 0.0005, 0.9988], ["Si", 0.6641, 0.3295, 0.9998], ["Si", 0.8378, 0.6741, 0.9987], ["Si", 0.8299, 0.1644, 0.9993], ["C", 0.1679, 0.6663, 0.0115], ["C", 0.3349, 0.001, 0.0123], ["C", 0.1656, 0.1679, 0.0128], ["C", 0.3358, 0.4997, 0.0126], ["C", 0.5003, 0.8351, 0.0133], ["C", 0.499, 0.332, 0.013], ["C", 0.6704, 0.6668, 0.0141], ["C", 0.8352, 0.0029, 0.0143], ["C", 0.6653, 0.165, 0.0131], ["C", 0.8331, 0.5014, 0.0112], ["C", 0.0035, 0.8374, 0.0125], ["C", 0.9982, 0.334, 0.0117], ["Si", 0.1663, 0.6661, 0.0513], ["Si", 0.3337, 0.0002, 0.0518], ["Si", 0.1665, 0.1669, 0.052], ["Si", 0.3334, 0.4996, 0.0519], ["Si", 0.4998, 0.8339, 0.0526], ["Si", 0.4996, 0.3329, 0.0521], ["Si", 0.6675, 0.6665, 0.0529], ["Si", 0.8339, 0.0007, 0.0529], ["Si", 0.6663, 0.1664, 0.052], ["Si", 0.8337, 0.5004, 0.0512], ["Si", 0.0008, 0.834, 0.0517], ["Si", 0.9995, 0.3339, 0.0514], ["C", 0.1667, 0.5, 0.0651], ["C", 0.3333, 0.8333, 0.0651], ["C", 0.1667, 1.0, 0.0651], ["C", 0.3333, 0.3333, 0.0651], ["C", 0.5, 0.6667, 0.0651], ["C", 0.5, 0.1667, 0.0651], ["C", 0.6667, 0.5, 0.0651], ["C", 0.8333, 0.8333, 0.0651], ["C", 0.6667, 1.0, 0.0651], ["C", 0.8333, 0.3333, 0.0651], ["C", 0.0, 0.6667, 0.0651], ["C", 0.0, 0.1667, 0.0651], ["Si", 0.1667, 0.5, 0.1043], ["Si", 0.3333, 0.8333, 0.1043], ["Si", 0.1667, 1.0, 0.1043], ["Si", 0.3333, 0.3333, 0.1043], ["Si", 0.5, 0.6667, 0.1043], ["Si", 0.5, 0.1667, 0.1043], ["Si", 0.6667, 0.5, 0.1043], ["Si", 0.8333, 0.8333, 0.1043], ["Si", 0.6667, 1.0, 0.1043], ["Si", 0.8333, 0.3333, 0.1043], ["Si", 0.0, 0.6667, 0.1043], ["Si", 0.0, 0.1667, 0.1043], ["C", 0.1667, 0.6667, 0.1174], ["C", 0.3333, 0.0, 0.1174], ["C", 0.1667, 0.1667, 0.1174], ["C", 0.3333, 0.5, 0.1174], ["C", 0.5, 0.8333, 0.1174], ["C", 0.5, 0.3333, 0.1174], ["C", 0.6667, 0.6667, 0.1174], ["C", 0.8333, 0.0, 0.1174], ["C", 0.6667, 0.1667, 0.1174], ["C", 0.8333, 0.5, 0.1174], ["C", 0.0, 0.8333, 0.1174], ["C", 0.0, 0.3333, 0.1174], ["Si", 0.1667, 0.6667, 0.1565], ["Si", 0.3333, 0.0, 0.1565], ["Si", 0.1667, 0.1667, 0.1565], ["Si", 0.3333, 0.5, 0.1565], ["Si", 0.5, 0.8333, 0.1565], ["Si", 0.5, 0.3333, 0.1565], ["Si", 0.6667, 0.6667, 0.1565], ["Si", 0.8333, 0.0, 0.1565], ["Si", 0.6667, 0.1667, 0.1565], ["Si", 0.8333, 0.5, 0.1565], ["Si", 0.0, 0.8333, 0.1565], ["Si", 0.0, 0.3333, 0.1565], ["C", 1.0, 0.5, 0.1694], ["C", 0.1667, 0.8333, 0.1694], ["C", 0.0, 0.0, 0.1694], ["C", 0.1667, 0.3333, 0.1694], ["C", 0.3333, 0.6667, 0.1694], ["C", 0.3333, 0.1667, 0.1694], ["C", 0.5, 0.5, 0.1694], ["C", 0.6667, 0.8333, 0.1694], ["C", 0.5, 1.0, 0.1694], ["C", 0.6667, 0.3333, 0.1694], ["C", 0.8333, 0.6667, 0.1694], ["C", 0.8333, 0.1667, 0.1694], ["Si", 1.0, 0.5, 0.2086], ["Si", 0.1667, 0.8333, 0.2086], ["Si", 0.0, 0.0, 0.2086], ["Si", 0.1667, 0.3333, 0.2086], ["Si", 0.3333, 0.6667, 0.2086], ["Si", 0.3333, 0.1667, 0.2086], ["Si", 0.5, 0.5, 0.2086], ["Si", 0.6667, 0.8333, 0.2086], ["Si", 0.5, 1.0, 0.2086], ["Si", 0.6667, 0.3333, 0.2086], ["Si", 0.8333, 0.6667, 0.2086], ["Si", 0.8333, 0.1667, 0.2086], ["C", 0.1667, 0.6667, 0.2217], ["C", 0.3333, 0.0, 0.2217], ["C", 0.1667, 0.1667, 0.2217], ["C", 0.3333, 0.5, 0.2217], ["C", 0.5, 0.8333, 0.2217], ["C", 0.5, 0.3333, 0.2217], ["C", 0.6667, 0.6667, 0.2217], ["C", 0.8333, 0.0, 0.2217], ["C", 0.6667, 0.1667, 0.2217], ["C", 0.8333, 0.5, 0.2217], ["C", 0.0, 0.8333, 0.2217], ["C", 0.0, 0.3333, 0.2217], ["H", 0.1667, 0.6667, 0.2439], ["H", 0.3333, 0.0, 0.2439], ["H", 0.1667, 0.1667, 0.2439], ["H", 0.3333, 0.5, 0.2439], ["H", 0.5, 0.8333, 0.2439], ["H", 0.5, 0.3333, 0.2439], ["H", 0.6667, 0.6667, 0.2439], ["H", 0.8333, 0.0, 0.2439], ["H", 0.6667, 0.1667, 0.2439], ["H", 0.8333, 0.5, 0.2439], ["H", 0.0, 0.8333, 0.2439], ["H", 0.0, 0.3333, 0.2439], ["La", 0.0741, 0.499, 0.7925], ["O", 0.9014, 0.6384, 0.6599], ["O", 0.7069, 0.3664, 0.6011], ["O", 0.1143, 0.7924, 0.6007], ["La", 0.6324, 0.8653, 0.9443], ["N", 0.3894, 0.1151, 0.768], ["O", 0.5165, 0.4915, 0.6024], ["La", 0.4436, 0.778, 0.823], ["O", 0.3229, 0.1628, 0.9654], ["O", 0.0133, 0.9955, 0.7605], ["O", 0.6413, 0.0409, 0.841], ["O", 0.3085, 0.8921, 0.8231], ["La", 0.2862, 0.3621, 0.8262], ["O", 0.5076, 0.911, 0.6655], ["La", 0.4814, 0.1385, 0.8181], ["N", 0.2182, 0.9125, 0.7208], ["La", 0.0346, 0.4862, 0.8723], ["O", 0.1225, 0.703, 0.7719], ["O", 0.2318, 0.5285, 0.8414], ["O", 0.8968, 0.2333, 0.8661], ["La", 0.0992, 0.9584, 0.9331], ["O", 0.1905, 0.1757, 0.9097], ["O", 0.3586, 0.0343, 0.9061], ["La", 0.0475, 0.9821, 0.8092], ["O", 0.563, 0.2681, 0.8589], ["O", 0.4596, 0.3943, 0.7282], ["La", 0.2151, 0.6858, 0.9321], ["N", 0.7595, 0.0106, 0.9081], ["O", 0.8512, 0.2007, 0.6002], ["La", 0.7873, 0.0526, 0.7675], ["O", 0.9467, 0.842, 0.8495], ["La", 0.0832, 0.6882, 0.6907], ["O", 0.5603, 0.435, 0.7974], ["La", 0.799, 0.9512, 0.8646], ["O", 0.322, 0.1721, 0.6016], ["N", 0.9843, 0.167, 0.81], ["La", 0.4454, 0.6114, 0.6334], ["O", 0.6426, 0.2926, 0.6763], ["La", 0.1922, 0.8744, 0.8674], ["O", 0.2666, 0.1287, 0.8438], ["La", 0.8706, 0.2874, 0.7012], ["O", 0.2987, 0.7401, 0.8792], ["La", 0.1631, 0.1614, 0.6372], ["Sc", 0.3982, 0.6139, 0.8796], ["La", 0.2852, 0.464, 0.6981], ["O", 0.182, 0.4721, 0.9096], ["O", 0.3844, 0.4172, 0.8715], ["La", 0.7108, 0.023, 0.6311], ["O", 0.3615, 0.6754, 0.9662], ["O", 0.0903, 0.2836, 0.7181], ["La", 0.5207, 0.2835, 0.6326], ["O", 0.8425, 0.6922, 0.9653], ["O", 0.0415, 0.724, 0.9055], ["La", 0.2226, 0.1352, 0.7368], ["O", 0.9983, 0.5044, 0.9627], ["O", 0.7218, 0.7169, 0.7282], ["N", 0.8733, 0.5208, 0.7193], ["O", 0.65, 0.3103, 0.966], ["La", 0.6885, 0.527, 0.6927], ["La", 0.8438, 0.7503, 0.6241], ["La", 0.7814, 0.5043, 0.935], ["O", 0.6589, 0.7105, 0.6633], ["Sc", 0.4706, 0.1518, 0.9428], ["O", 0.5668, 0.845, 0.7796], ["O", 0.5308, 0.323, 0.9166], ["O", 0.8436, 0.7328, 0.7933], ["O", 0.492, 0.6681, 0.916], ["La", 0.6266, 0.8433, 0.7015], ["O", 0.5305, 0.513, 0.9669], ["La", 0.7631, 0.5773, 0.829], ["La", 0.62, 0.317, 0.7592], ["N", 0.6813, 0.0778, 0.7222], ["O", 0.1655, 0.3472, 0.6038], ["La", 0.5231, 0.6036, 0.7626], ["N", 0.5138, 0.0246, 0.6055], ["Sc", 0.8366, 0.2281, 0.8255], ["O", 0.3189, 0.5387, 0.7895], ["O", 0.4185, 0.6837, 0.7246], ["La", 0.4573, 0.0668, 0.6932], ["La", 0.663, 0.1639, 0.8869], ["O", 0.9851, 0.0098, 0.9662], ["O", 0.1754, 0.841, 0.9648], ["La", 0.9743, 0.2436, 0.9301], ["La", 0.3576, 0.4168, 0.9336], ["O", 0.9168, 0.2286, 0.6568], ["O", 0.3095, 0.6674, 0.6018], ["N", 0.919, 0.4756, 0.8287], ["Sc", 0.38, 0.2338, 0.8828], ["O", 0.3749, 0.3906, 0.658], ["N", 0.9865, 0.9888, 0.6069], ["N", 0.656, 0.8101, 0.6053], ["N", 0.1786, 0.5647, 0.6645], ["La", 0.0151, 0.4291, 0.6281], ["La", 0.3094, 0.8723, 0.6312], ["O", 0.5028, 0.9959, 0.9643], ["O", 0.814, 0.1412, 0.9661], ["O", 0.8485, 0.3637, 0.9095], ["O", 0.5778, 0.7308, 0.8538], ["La", 0.3476, 0.8753, 0.7572], ["La", 0.9407, 0.7458, 0.7502], ["N", 0.7317, 0.2209, 0.7872], ["O", 0.1647, 0.3347, 0.9656], ["N", 0.314, 0.066, 0.6563]]}, "structure_after_r2scan": {"lattice_angstrom": [[9.228, 5.328, 0.0], [-9.228, 5.328, 0.0], [0.0, 0.0, 48.272]], "sites_fractional": [["Si", 0.0032, 0.502, 0.5588], ["Si", 0.1543, 0.8246, 0.5681], ["Si", 0.9939, 0.0009, 0.5721], ["Si", 0.1709, 0.3354, 0.5698], ["Si", 0.3332, 0.6679, 0.5685], ["Si", 0.3284, 0.1641, 0.5686], ["Si", 0.5027, 0.4955, 0.5691], ["Si", 0.662, 0.8324, 0.5708], ["Si", 0.503, 0.006, 0.5709], ["Si", 0.6728, 0.3365, 0.5686], ["Si", 0.8332, 0.6686, 0.5577], ["Si", 0.8325, 0.1699, 0.5678], ["C", 0.1685, 0.6681, 0.5533], ["C", 0.3277, 0.9954, 0.5565], ["C", 0.1627, 0.1662, 0.5559], ["C", 0.3366, 0.5011, 0.556], ["C", 0.4986, 0.8352, 0.5558], ["C", 0.5011, 0.3303, 0.5554], ["C", 0.6646, 0.6655, 0.5548], ["C", 0.8305, 0.0005, 0.5561], ["C", 0.6678, 0.1702, 0.5546], ["C", 0.8353, 0.5015, 0.5528], ["C", 0.9979, 0.8375, 0.5541], ["C", 0.0034, 0.3348, 0.5546], ["Si", 0.1685, 0.6678, 0.5144], ["Si", 0.3326, 0.999, 0.5168], ["Si", 0.1654, 0.1665, 0.5167], ["Si", 0.3344, 0.4995, 0.5165], ["Si", 0.5005, 0.8346, 0.5168], ["Si", 0.4992, 0.3315, 0.5163], ["Si", 0.6654, 0.6672, 0.515], ["Si", 0.8322, 0.9999, 0.5169], ["Si", 0.6652, 0.1658, 0.5161], ["Si", 0.8327, 0.4991, 0.5133], ["Si", 0.0006, 0.8363, 0.5148], ["Si", 0.0012, 0.3329, 0.5148], ["C", 0.1667, 0.5, 0.5026], ["C", 0.3333, 0.8333, 0.5026], ["C", 0.1667, 1.0, 0.5026], ["C", 0.3333, 0.3333, 0.5026], ["C", 0.5, 0.6667, 0.5026], ["C", 0.5, 0.1667, 0.5026], ["C", 0.6667, 0.5, 0.5026], ["C", 0.8333, 0.8333, 0.5026], ["C", 0.6667, 1.0, 0.5026], ["C", 0.8333, 0.3333, 0.5026], ["C", 0.0, 0.6667, 0.5026], ["C", 0.0, 0.1667, 0.5026], ["Si", 0.1667, 0.5, 0.4634], ["Si", 0.3333, 0.8333, 0.4634], ["Si", 0.1667, 1.0, 0.4634], ["Si", 0.3333, 0.3333, 0.4634], ["Si", 0.5, 0.6667, 0.4634], ["Si", 0.5, 0.1667, 0.4634], ["Si", 0.6667, 0.5, 0.4634], ["Si", 0.8333, 0.8333, 0.4634], ["Si", 0.6667, 1.0, 0.4634], ["Si", 0.8333, 0.3333, 0.4634], ["Si", 0.0, 0.6667, 0.4634], ["Si", 0.0, 0.1667, 0.4634], ["C", 0.1667, 0.6667, 0.4503], ["C", 0.3333, 0.0, 0.4503], ["C", 0.1667, 0.1667, 0.4503], ["C", 0.3333, 0.5, 0.4503], ["C", 0.5, 0.8333, 0.4503], ["C", 0.5, 0.3333, 0.4503], ["C", 0.6667, 0.6667, 0.4503], ["C", 0.8333, 0.0, 0.4503], ["C", 0.6667, 0.1667, 0.4503], ["C", 0.8333, 0.5, 0.4503], ["C", 0.0, 0.8333, 0.4503], ["C", 0.0, 0.3333, 0.4503], ["Si", 0.1667, 0.6667, 0.4112], ["Si", 0.3333, 0.0, 0.4112], ["Si", 0.1667, 0.1667, 0.4112], ["Si", 0.3333, 0.5, 0.4112], ["Si", 0.5, 0.8333, 0.4112], ["Si", 0.5, 0.3333, 0.4112], ["Si", 0.6667, 0.6667, 0.4112], ["Si", 0.8333, 0.0, 0.4112], ["Si", 0.6667, 0.1667, 0.4112], ["Si", 0.8333, 0.5, 0.4112], ["Si", 0.0, 0.8333, 0.4112], ["Si", 0.0, 0.3333, 0.4112], ["C", 1.0, 0.5, 0.3983], ["C", 0.1667, 0.8333, 0.3983], ["C", 0.0, 0.0, 0.3983], ["C", 0.1667, 0.3333, 0.3983], ["C", 0.3333, 0.6667, 0.3983], ["C", 0.3333, 0.1667, 0.3983], ["C", 0.5, 0.5, 0.3983], ["C", 0.6667, 0.8333, 0.3983], ["C", 0.5, 1.0, 0.3983], ["C", 0.6667, 0.3333, 0.3983], ["C", 0.8333, 0.6667, 0.3983], ["C", 0.8333, 0.1667, 0.3983], ["Si", 1.0, 0.5, 0.3591], ["Si", 0.1667, 0.8333, 0.3591], ["Si", 0.0, 0.0, 0.3591], ["Si", 0.1667, 0.3333, 0.3591], ["Si", 0.3333, 0.6667, 0.3591], ["Si", 0.3333, 0.1667, 0.3591], ["Si", 0.5, 0.5, 0.3591], ["Si", 0.6667, 0.8333, 0.3591], ["Si", 0.5, 1.0, 0.3591], ["Si", 0.6667, 0.3333, 0.3591], ["Si", 0.8333, 0.6667, 0.3591], ["Si", 0.8333, 0.1667, 0.3591], ["C", 0.1667, 0.6667, 0.346], ["C", 0.3333, 0.0, 0.346], ["C", 0.1667, 0.1667, 0.346], ["C", 0.3333, 0.5, 0.346], ["C", 0.5, 0.8333, 0.346], ["C", 0.5, 0.3333, 0.346], ["C", 0.6667, 0.6667, 0.346], ["C", 0.8333, 0.0, 0.346], ["C", 0.6667, 0.1667, 0.346], ["C", 0.8333, 0.5, 0.346], ["C", 0.0, 0.8333, 0.346], ["C", 0.0, 0.3333, 0.346], ["H", 0.1667, 0.6667, 0.3238], ["H", 0.3333, 0.0, 0.3238], ["H", 0.1667, 0.1667, 0.3238], ["H", 0.3333, 0.5, 0.3238], ["H", 0.5, 0.8333, 0.3238], ["H", 0.5, 0.3333, 0.3238], ["H", 0.6667, 0.6667, 0.3238], ["H", 0.8333, 0.0, 0.3238], ["H", 0.6667, 0.1667, 0.3238], ["H", 0.8333, 0.5, 0.3238], ["H", 0.0, 0.8333, 0.3238], ["H", 0.0, 0.3333, 0.3238], ["Si", 0.9991, 0.5001, 0.9973], ["Si", 0.1696, 0.834, 0.9993], ["Si", 0.9974, 0.0009, 0.9997], ["Si", 0.1656, 0.3328, 0.9992], ["Si", 0.3359, 0.664, 0.9998], ["Si", 0.3311, 0.1662, 0.9999], ["Si", 0.5034, 0.5008, 0.0001], ["Si", 0.6665, 0.8324, 0.0094], ["Si", 0.5013, 0.0018, 0.9989], ["Si", 0.6643, 0.3304, 0.9999], ["Si", 0.8374, 0.6732, 0.9988], ["Si", 0.8293, 0.1654, 0.9995], ["C", 0.1674, 0.6653, 0.0119], ["C", 0.335, 0.0008, 0.0126], ["C", 0.165, 0.1663, 0.0127], ["C", 0.3343, 0.4983, 0.013], ["C", 0.4992, 0.8344, 0.0134], ["C", 0.4989, 0.3322, 0.013], ["C", 0.6692, 0.6668, 0.014], ["C", 0.8333, 0.0013, 0.014], ["C", 0.6655, 0.1659, 0.0133], ["C", 0.8329, 0.5015, 0.0115], ["C", 0.0029, 0.8362, 0.0126], ["C", 0.9982, 0.3333, 0.0119], ["Si", 0.166, 0.6655, 0.0513], ["Si", 0.3339, 0.0006, 0.0517], ["Si", 0.1667, 0.1664, 0.0518], ["Si", 0.3326, 0.4988, 0.0518], ["Si", 0.499, 0.8339, 0.053], ["Si", 0.4991, 0.3325, 0.0519], ["Si", 0.6673, 0.6658, 0.0532], ["Si", 0.8342, 0.001, 0.0533], ["Si", 0.6663, 0.1669, 0.052], ["Si", 0.8338, 0.5004, 0.0512], ["Si", 0.0011, 0.8339, 0.0517], ["Si", 0.9994, 0.334, 0.0513], ["C", 0.1667, 0.5, 0.0651], ["C", 0.3333, 0.8333, 0.0651], ["C", 0.1667, 1.0, 0.0651], ["C", 0.3333, 0.3333, 0.0651], ["C", 0.5, 0.6667, 0.0651], ["C", 0.5, 0.1667, 0.0651], ["C", 0.6667, 0.5, 0.0651], ["C", 0.8333, 0.8333, 0.0651], ["C", 0.6667, 1.0, 0.0651], ["C", 0.8333, 0.3333, 0.0651], ["C", 0.0, 0.6667, 0.0651], ["C", 0.0, 0.1667, 0.0651], ["Si", 0.1667, 0.5, 0.1043], ["Si", 0.3333, 0.8333, 0.1043], ["Si", 0.1667, 1.0, 0.1043], ["Si", 0.3333, 0.3333, 0.1043], ["Si", 0.5, 0.6667, 0.1043], ["Si", 0.5, 0.1667, 0.1043], ["Si", 0.6667, 0.5, 0.1043], ["Si", 0.8333, 0.8333, 0.1043], ["Si", 0.6667, 1.0, 0.1043], ["Si", 0.8333, 0.3333, 0.1043], ["Si", 0.0, 0.6667, 0.1043], ["Si", 0.0, 0.1667, 0.1043], ["C", 0.1667, 0.6667, 0.1174], ["C", 0.3333, 0.0, 0.1174], ["C", 0.1667, 0.1667, 0.1174], ["C", 0.3333, 0.5, 0.1174], ["C", 0.5, 0.8333, 0.1174], ["C", 0.5, 0.3333, 0.1174], ["C", 0.6667, 0.6667, 0.1174], ["C", 0.8333, 0.0, 0.1174], ["C", 0.6667, 0.1667, 0.1174], ["C", 0.8333, 0.5, 0.1174], ["C", 0.0, 0.8333, 0.1174], ["C", 0.0, 0.3333, 0.1174], ["Si", 0.1667, 0.6667, 0.1565], ["Si", 0.3333, 0.0, 0.1565], ["Si", 0.1667, 0.1667, 0.1565], ["Si", 0.3333, 0.5, 0.1565], ["Si", 0.5, 0.8333, 0.1565], ["Si", 0.5, 0.3333, 0.1565], ["Si", 0.6667, 0.6667, 0.1565], ["Si", 0.8333, 0.0, 0.1565], ["Si", 0.6667, 0.1667, 0.1565], ["Si", 0.8333, 0.5, 0.1565], ["Si", 0.0, 0.8333, 0.1565], ["Si", 0.0, 0.3333, 0.1565], ["C", 1.0, 0.5, 0.1694], ["C", 0.1667, 0.8333, 0.1694], ["C", 0.0, 0.0, 0.1694], ["C", 0.1667, 0.3333, 0.1694], ["C", 0.3333, 0.6667, 0.1694], ["C", 0.3333, 0.1667, 0.1694], ["C", 0.5, 0.5, 0.1694], ["C", 0.6667, 0.8333, 0.1694], ["C", 0.5, 1.0, 0.1694], ["C", 0.6667, 0.3333, 0.1694], ["C", 0.8333, 0.6667, 0.1694], ["C", 0.8333, 0.1667, 0.1694], ["Si", 1.0, 0.5, 0.2086], ["Si", 0.1667, 0.8333, 0.2086], ["Si", 0.0, 0.0, 0.2086], ["Si", 0.1667, 0.3333, 0.2086], ["Si", 0.3333, 0.6667, 0.2086], ["Si", 0.3333, 0.1667, 0.2086], ["Si", 0.5, 0.5, 0.2086], ["Si", 0.6667, 0.8333, 0.2086], ["Si", 0.5, 1.0, 0.2086], ["Si", 0.6667, 0.3333, 0.2086], ["Si", 0.8333, 0.6667, 0.2086], ["Si", 0.8333, 0.1667, 0.2086], ["C", 0.1667, 0.6667, 0.2217], ["C", 0.3333, 0.0, 0.2217], ["C", 0.1667, 0.1667, 0.2217], ["C", 0.3333, 0.5, 0.2217], ["C", 0.5, 0.8333, 0.2217], ["C", 0.5, 0.3333, 0.2217], ["C", 0.6667, 0.6667, 0.2217], ["C", 0.8333, 0.0, 0.2217], ["C", 0.6667, 0.1667, 0.2217], ["C", 0.8333, 0.5, 0.2217], ["C", 0.0, 0.8333, 0.2217], ["C", 0.0, 0.3333, 0.2217], ["H", 0.1667, 0.6667, 0.2439], ["H", 0.3333, 0.0, 0.2439], ["H", 0.1667, 0.1667, 0.2439], ["H", 0.3333, 0.5, 0.2439], ["H", 0.5, 0.8333, 0.2439], ["H", 0.5, 0.3333, 0.2439], ["H", 0.6667, 0.6667, 0.2439], ["H", 0.8333, 0.0, 0.2439], ["H", 0.6667, 0.1667, 0.2439], ["H", 0.8333, 0.5, 0.2439], ["H", 0.0, 0.8333, 0.2439], ["H", 0.0, 0.3333, 0.2439], ["La", 0.0667, 0.4812, 0.7904], ["O", 0.9144, 0.6412, 0.6578], ["O", 0.7161, 0.3794, 0.6008], ["O", 0.1063, 0.7774, 0.6], ["La", 0.6461, 0.8658, 0.9442], ["N", 0.4248, 0.1018, 0.7661], ["O", 0.5214, 0.4947, 0.6025], ["La", 0.4353, 0.7731, 0.8202], ["O", 0.3272, 0.1617, 0.9655], ["O", 0.0357, 0.9848, 0.7625], ["O", 0.6262, 0.0443, 0.8369], ["O", 0.295, 0.8863, 0.8262], ["La", 0.3226, 0.3777, 0.8275], ["O", 0.499, 0.888, 0.6635], ["La", 0.465, 0.131, 0.8189], ["N", 0.2308, 0.8973, 0.7209], ["La", 0.0359, 0.4661, 0.8708], ["O", 0.135, 0.6962, 0.7729], ["O", 0.2454, 0.5307, 0.8425], ["O", 0.8913, 0.2157, 0.8638], ["La", 0.1028, 0.9569, 0.9346], ["O", 0.1945, 0.1722, 0.9102], ["O", 0.3705, 0.039, 0.9057], ["La", 0.0585, 0.9655, 0.8112], ["O", 0.5651, 0.2722, 0.8588], ["O", 0.4825, 0.3867, 0.7283], ["La", 0.2125, 0.6765, 0.9327], ["N", 0.7583, 0.0001, 0.9083], ["O", 0.8504, 0.198, 0.6006], ["La", 0.8133, 0.0362, 0.766], ["O", 0.9324, 0.8126, 0.8476], ["La", 0.0988, 0.6829, 0.6886], ["O", 0.5351, 0.394, 0.8026], ["La", 0.7997, 0.9414, 0.8611], ["O", 0.3215, 0.1687, 0.602], ["N", 0.9282, 0.0822, 0.8142], ["La", 0.443, 0.6077, 0.6343], ["O", 0.6537, 0.2848, 0.6743], ["La", 0.1892, 0.867, 0.8701], ["O", 0.2653, 0.1296, 0.8444], ["La", 0.8903, 0.2758, 0.7018], ["O", 0.2814, 0.7269, 0.8821], ["La", 0.1565, 0.1525, 0.6377], ["Sc", 0.398, 0.6177, 0.8795], ["La", 0.2968, 0.4446, 0.6997], ["O", 0.1772, 0.4607, 0.9102], ["O", 0.3962, 0.4234, 0.8742], ["La", 0.7129, 0.0171, 0.6314], ["O", 0.3606, 0.6736, 0.9667], ["O", 0.1012, 0.2676, 0.7195], ["La", 0.5213, 0.281, 0.633], ["O", 0.8379, 0.6901, 0.9654], ["O", 0.0339, 0.7281, 0.9091], ["La", 0.248, 0.1182, 0.7374], ["O", 0.9966, 0.5032, 0.9632], ["O", 0.7375, 0.7121, 0.7265], ["N", 0.8946, 0.5189, 0.7171], ["O", 0.6535, 0.3139, 0.9662], ["La", 0.7058, 0.521, 0.692], ["La", 0.8345, 0.7331, 0.6227], ["La", 0.7919, 0.5054, 0.9346], ["O", 0.6724, 0.7043, 0.661], ["Sc", 0.4789, 0.1554, 0.9429], ["O", 0.5811, 0.835, 0.7784], ["O", 0.5354, 0.3265, 0.9171], ["O", 0.795, 0.6536, 0.7864], ["O", 0.4875, 0.6735, 0.9166], ["La", 0.6322, 0.8275, 0.7003], ["O", 0.5287, 0.5164, 0.9673], ["La", 0.7582, 0.5497, 0.8295], ["La", 0.6476, 0.3121, 0.7603], ["N", 0.6935, 0.0587, 0.7181], ["O", 0.1676, 0.3424, 0.6037], ["La", 0.546, 0.5971, 0.7636], ["N", 0.5172, 0.0266, 0.6057], ["Sc", 0.8267, 0.2065, 0.8229], ["O", 0.3335, 0.5335, 0.7896], ["O", 0.4253, 0.6706, 0.7247], ["La", 0.4751, 0.0612, 0.6926], ["La", 0.6638, 0.1599, 0.885], ["O", 0.9777, 0.0044, 0.9663], ["O", 0.1776, 0.8384, 0.9656], ["La", 0.9755, 0.235, 0.9303], ["La", 0.3618, 0.4196, 0.9332], ["O", 0.9369, 0.212, 0.6563], ["O", 0.3057, 0.661, 0.6017], ["N", 0.9125, 0.4541, 0.828], ["Sc", 0.3846, 0.2332, 0.8841], ["O", 0.3863, 0.3885, 0.6576], ["N", 0.9847, 0.9798, 0.6071], ["N", 0.6537, 0.8086, 0.6053], ["N", 0.1792, 0.5373, 0.6656], ["La", 0.0203, 0.4179, 0.6295], ["La", 0.3108, 0.8755, 0.63], ["O", 0.5049, 0.9976, 0.9648], ["O", 0.8141, 0.1404, 0.9665], ["O", 0.849, 0.3566, 0.9084], ["O", 0.567, 0.7332, 0.8522], ["La", 0.3621, 0.8503, 0.7538], ["La", 0.9541, 0.7333, 0.7494], ["N", 0.8106, 0.2478, 0.7797], ["O", 0.166, 0.3329, 0.9656], ["N", 0.3212, 0.0634, 0.6571]]}, "definitions": "The barrier for holes is the channel's valence edge less the insulator's, and that for electrons is the insulator's conduction edge less the channel's. By our own rule, the glass's valence edge passes over one filled level for every 20 anions, which in oxides usually puts it 0.2 to 0.7 eV under the highest, and with nitrogen can put it further. Its conduction edge passes over up to as many empty levels that are spread over fewer than ten atoms.", "run_times": ["r²SCAN and HSE06 on the channel's crystal (8 atoms): 8 s on 16 vCPUs (Intel Xeon).", "melt, quench and vibrations of the glass with PET-MAD, 6 runs (92 atoms): 1,493 to 1,580 s each on 4 vCPUs (AMD EPYC).", "r²SCAN relaxation of the glass in the DFT code, 6 runs (92 atoms): 249 to 747 s each on 16 vCPUs (AMD EPYC, Intel Xeon).", "levels of the glass in the DFT code, once with HSE06 and twice with dielectric-dependent PBE0, 6 runs (92 atoms): 270 to 1,005 s each on 16 vCPUs (AMD EPYC, Intel Xeon).", "melt and quench of the insulator on the channel with PET-MAD, 10 runs (271 atoms): 1,049 to 1,823 s each on 16 vCPUs (AMD EPYC).", "r²SCAN relaxation of the stack in the DFT code, 10 runs (367 atoms): 243 to 1,131 s each on 16 vCPUs (AMD EPYC, Intel Xeon)."]}